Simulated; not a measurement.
{"formula": "In7AlSb8", "space_group": "F-43m", "property": "quasiparticle band gap", "method": {"name": "G₀W₀ from r²SCAN, without phonons or spin–orbit coupling, but for the values that name the coupling", "program": "dft", "known_error": "In our tests on 16 semiconductors with heavy atoms, none an oxide, G₀W₀ from r²SCAN missed the measured band gap by 0.2 eV on average without spin–orbit coupling, and by 0.13 with it."}, "notes": ["Whether the gap is direct is left open, since the calculated cell is nearly 8 copies of a smaller one, whose bands it folds together.", "For the gap with spin–orbit coupling, each band edge is moved as the coupling moves it in r²SCAN.", "The DFT code gives the quasiparticle levels, and our own scripts extrapolate them in plane waves and k-points and interpolate them onto a denser mesh of k-points.", "The remaining notes are on the crystal's structure and ground state.", "The ground state's two gaps alone don't show whether spin–orbit coupling has inverted the bands."], "structure": {"cell": {"a": 12.947}, "sites": [["In", "4a", 0, 0, 0], ["In", "24g", 0.0008, 0.25, 0.25], ["Al", "4b", 0.5, 0.5, 0.5], ["Sb", "16e", 0.3792, 0.3792, 0.3792], ["Sb", "16e", 0.875, 0.875, 0.875]], "relaxed_in": "r²SCAN+rVV10", "starting_structure": "an ordered model of a disordered alloy, made by putting other elements into a structure from the Materials Project or the Crystallography Open Database and relaxing it with the learned potential PET-OMat"}, "values": {"band_gap_eV": 0.53, "gap_type": null, "least_direct_gap_eV": null, "numerical_error_eV": 0.08, "quasiparticle_weight_at_valence_top": 0.75, "quasiparticle_weight_at_conduction_bottom": 0.76, "gap_between_the_same_states_in_r²SCAN_eV": 0.35, "gap_between_the_same_states_with_bare_exchange_eV": 4.7, "band_gap_with_spin_orbit_eV": 0.32}, "ground_state": {"method": "r²SCAN+rVV10", "program": "dft", "energy_above_hull_meV_per_atom": 5, "band_gap_eV": 0.34, "band_gap_with_spin_orbit_eV": 0.12, "magnetic_order": "none"}, "notes_on_the_results": {"notes": ["G₀W₀ starts from r²SCAN without rVV10, whose gap on this structure is 0.35 eV.", "On 27 k-points, with the screening and the empty bands cut off at 100 eV, G₀W₀'s gap is an unconverged 0.61 eV. Extrapolating the mesh, from 16 and 27 points, changes that by +0.07 eV. Extrapolating the basis, by runs with harder PAW files and cutoffs of up to 260 eV on a coarser mesh, and by a remainder that is fitted to higher cutoffs in small cells, changes it by −0.14 eV. The numerical error is about ±0.08 eV, mostly from the k-mesh.", "With the coupling, r²SCAN's least direct gap is 0.13 eV. Its bands are taken not to be inverted, since the states on the gap's two sides don't exchange their weights on the elements."]}, "run_times": {"this_property": ["G₀W₀@r²SCAN quasiparticle energies with their ground state, 3 runs (16 atoms): from 34 s (1 k-point, 2,774 bands, 165 eV screening cutoff) to 88 s (3×3×3 k-mesh, 1,339 bands, 100 eV screening cutoff) on 16 vCPUs (AMD EPYC), summing to 2.8 min.", "G₀W₀@r²SCAN quasiparticle energies with their ground state, 2 runs (16 atoms, 1 k-point): 20 s (1,339 bands, 100 eV screening cutoff) and 38 s (1,488 bands, 105 eV screening cutoff) on 4 vCPUs.", "G₀W₀@r²SCAN quasiparticle energies with their ground state (16 atoms, 1 k-point, 5,327 bands, 260 eV screening cutoff): 93 s on 60 vCPUs (Intel Xeon).", "r²SCAN+rVV10 single point with band energies (16 atoms, 4×4×4 k-mesh, bands at 4 k-points): 22 s on 4 vCPUs (AMD EPYC).", "r²SCAN single point, 2 runs (16 atoms): 10 s (16 k-points) and 12 s (4×4×4 k-mesh) on 4 vCPUs (AMD EPYC).", "r²SCAN single point with band energies, 4 runs (16 atoms): from 10 s (4×4×4 k-mesh, bands at 2 k-points) to 21 s (4×4×4 k-mesh, bands at 20 k-points) on 4 vCPUs (AMD EPYC), summing to 55 s.", "r²SCAN+SOC single point with band energies, 2 runs (16 atoms, 3×3×3 k-mesh): 14 s (with a search for the band edges over many further k-points) and 17 s (bands at 6 k-points) on 16 vCPUs (AMD EPYC).", "Together these used 2.6 vCPU-hours."]}}